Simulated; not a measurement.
{"formula": "Sn2Se2S", "space_group": "Cmc2_1", "property": "Mössbauer parameters", "of": {"nucleus": "119Sn"}, "method": {"name": "r²SCAN+rVV10", "program": "dft", "known_error": "In our tests its isomer shifts missed 27 measured ones by 0.12 mm/s on average, and its splittings were typically a quarter off, and too large for tin(II)."}, "notes": ["The parameters are for atoms at rest. Velocities are for the γ ray of 23.87 keV. The splitting has the sign of eQVzz, for the excited level's tabulated quadrupole moment Q of −132 mb (Stone, IAEA, INDC(NDS)-0833, 2021). A site's number counts its element's sites in the structure's order.", "The isomer shift is against CaSnO₃ or SnO₂, from the density at the nucleus by a straight line that is fitted to the measured shifts of 27 sites. How well it ranks similar crystals hasn't been tested.", "Spin–orbit coupling is left out, which can move the gradients at and beside Sn. In our tests it moved some heavy elements' by next to nothing, and Bi's in Bi₂Se₃ by over half."], "structure": {"cell": {"a": 3.988, "b": 22.646, "c": 5.509}, "sites": [["Sn", "4a", 0, 0.097, 0], ["Sn", "4a", 0, 0.3052, 0.0019], ["Se", "4a", 0, 0.2956, 0.502], ["Se", "4a", 0, 0.4878, 0.4974], ["S", "4a", 0, 0.1145, 0.5023]], "relaxed_in": "r²SCAN+rVV10", "starting_structure": "a calculated one from the Alexandria database"}, "values": {"sites": {"Sn1": {"isomer_shift_mm_per_s": 3.07, "quadrupole_splitting_mm_per_s": -0.3, "Vzz_1e21_V_per_m2": 3.57, "asymmetry": 0.33, "Vzz_axis": "along c (towards a neighbouring S)"}, "Sn2": {"isomer_shift_mm_per_s": 2.92, "quadrupole_splitting_mm_per_s": 0.33, "Vzz_1e21_V_per_m2": -3.96, "asymmetry": 0.02, "Vzz_axis": "along c (towards a neighbouring Se)"}}, "mean_isomer_shift_mm_per_s": 3.0}, "ground_state": {"method": "r²SCAN+rVV10", "program": "dft", "energy_above_hull_meV_per_atom": 124, "magnetic_order": "none"}, "notes_on_the_results": {"notes": ["By Löwdin's projections, Sn1's valence shell holds 1.71 s and 1.86 p electrons, of which the p orbital along the axis of Vzz holds 0.60 electrons, and the two across it 0.63 each on average; Sn2's valence shell holds 1.66 s and 1.86 p electrons, of which the p orbital along the axis of Vzz holds 0.64 electrons, and the two across it 0.61 each on average. These counts move charge from anions to cations, so they compare only between sites with like neighbours, and to about 0.03 electron. In our tests an imbalance of under 0.2 electron followed the gradient poorly. In a few test crystals an s electron was worth about +3.6 mm/s of shift, and a p electron −0.4.", "The remaining notes are on the crystal's structure and ground state.", "The crystal's structure is within 0.1 Å of space group Cmcm."]}, "run_times": {"this_property": ["r²SCAN+rVV10 single point with electric field gradients, 2 runs (10 atoms): 35 s (960 k-points) and 54 s (1,800 k-points) on 16 vCPUs (Intel Xeon).", "r²SCAN+rVV10 single point (10 atoms, 400 k-points): 30 s on 16 vCPUs (Intel Xeon).", "Together these used 32 vCPU-minutes."]}}